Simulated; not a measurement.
{"formula": "C4H10N2O10Zn", "space_group": "C2/c", "property": "orbital make-up of the electronic states", "method": {"name": "r²SCAN+rVV10, with Löwdin's projections of the states", "program": "our DFT code", "known_error": "In our tests on 61 crystals, our DFT code and VASP agreed within 0.05 eV on a centre and 1 point on a share nine times in ten, but another choice of orbitals often changes a share by 10 to 60% of itself, and typically moves a centre by 0.1 eV, or by 0.3 for an early metal's d and 0.7 for a metal's p."}, "notes": ["Our DFT code projects the states on free atoms' orbitals, made orthogonal by Löwdin's method, and our own script averages over energy, so counts and shares are approximate.", "A shell's centre is the mean energy of the middle 80% of its filled states, over all its element's atoms, and its marks are the means around their 10% and 90% points. Its count includes its share of the bonds, so a formally empty shell has one too.", "What a shell has below the lowest energy that is counted, as in the 2s bands of N, O and F, is left out, so its count can be short.", "In our tests against measurement (in arXiv:1505.05245 and arXiv:2007.11150), r²SCAN put the d states of Zn and Cd 1.6 to 3.2 eV too high.", "Energies are from the valence-band top, and states are counted down to −12 eV, or −17 for Zn 3d. A shell may have gaps between its marks, so its centre is a mean and needn't be a level. Weight in a distant band can pull a mark far out, and the centre too.", "The shares of the highest filled and the lowest empty state are means over any states that are degenerate with them. Those within 0.3 eV can differ, since a flatter band nearby can outweigh that state.", "The rest of the states lies in shells that aren't named, such as most elements' outer s, or in no orbital, as between the atoms. Most metals' empty p shells aren't projected on, so their neighbours' counts and shares take in part of that weight.", "The remaining notes are on the crystal's structure and ground state.", "The gap in r²SCAN+rVV10 is typically 20 to 30% too narrow, by our tests."], "structure": {"cell": {"a": 13.507, "b": 7.086, "c": 9.852, "beta": 91.21}, "sites": [["N", "8f", 0.1539, 0.0829, 0.2736], ["H", "8f", 0.0295, 0.3759, 0.1209], ["H", "8f", 0.0617, 0.172, 0.4865], ["H", "8f", 0.1621, 0.2599, 0.9862], ["H", "8f", 0.174, 0.3561, 0.7622], ["H", "8f", 0.1711, 0.5117, 0.9788], ["Zn", "4e", 0, 0.8125, 0.25], ["C", "8f", 0.0238, 0.4031, 0.0116], ["C", "8f", 0.1259, 0.3893, 0.9512], ["O", "8f", 0.0392, 0.2658, 0.5526], ["O", "8f", 0.0807, 0.0311, 0.3474], ["O", "8f", 0.1107, 0.3827, 0.8062], ["O", "8f", 0.1574, 0.0241, 0.1563], ["O", "8f", 0.2176, 0.1885, 0.3252]], "relaxed_in": "r²SCAN+rVV10", "starting_structure": "a measured one from the Crystallography Open Database"}, "values": {"filled_shells": {"N 2p": {"electrons_per_atom": 1.8, "centre_eV": -7.82, "lower_mark_eV": -8.3, "upper_mark_eV": -7.0}, "H 1s": {"electrons_per_atom": 0.6, "centre_eV": -5.26, "lower_mark_eV": -9.5, "upper_mark_eV": -1.2}, "Zn 3d": {"electrons_per_atom": 10.0, "centre_eV": -4.02, "lower_mark_eV": -5.1, "upper_mark_eV": -2.1}, "C 2p": {"electrons_per_atom": 2.6, "centre_eV": -4.8, "lower_mark_eV": -8.4, "upper_mark_eV": -1.2}, "O 2p": {"electrons_per_atom": 4.6, "centre_eV": -3.51, "lower_mark_eV": -8.3, "upper_mark_eV": -0.5}}, "shares_within_0.3_eV_of_the_valence_band_top_percent": {"O 2p": 86, "C 2p": 7, "Zn 3d": 4, "H 1s": 2, "the rest": 1}, "shares_within_0.3_eV_of_the_conduction_band_bottom_percent": {"O 2p": 57, "N 2p": 38, "H 1s": 1, "C 2p": 1, "the rest": 4}, "shares_of_the_highest_filled_state_percent": {"O 2p": 84, "Zn 3d": 7, "C 2p": 5, "H 1s": 2, "the rest": 1}, "shares_of_the_lowest_empty_state_percent": {"O 2p": 56, "N 2p": 38, "H 1s": 1, "C 2p": 1, "the rest": 5}}, "ground_state": {"method": "r²SCAN+rVV10", "program": "our DFT code", "energy_above_hull_meV_per_atom": 477, "magnetic_order": "none"}, "run_times": {"this_property": ["Our DFT code, r²SCAN+rVV10 single point with density of states (54 atoms, 48 k-points, 486-point k-mesh for the density of states): 75 s on 16 vCPUs (AMD EPYC)."]}}